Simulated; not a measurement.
{"formula": "Y3C5", "space_group": "P4/mmm", "property": "relaxed structure and formation energy", "method": {"name": "r²SCAN", "program": "dft", "known_error": "On alloys and other crystals with few anions or none in our tests, it missed measured formation enthalpies by 0.05 eV per atom and volumes by 1.5% on average. Its competing phases and elements may have used one too. Put on one zero, their energies agreed within 0.13 meV per atom in nine of ten, but about one magnetic run in fifty ended in another state."}, "notes": ["A learned potential took the relaxation's first steps, and DFT finished it. No distortion of lower symmetry was looked for, except any that an order of spins or orbitals brings, so the crystal may be unstable against one.", "The hull is built from a list of measured and predicted phases of these elements, in the same method. Most of those were relaxed by a learned potential and then loosely by DFT, which in a few left the potential's cell as it was.", "In our tests the cohesive energies of 22 transition metals missed by 0.4 eV per atom on average, and a compound carries its elements' errors in proportion.", "The states at the Fermi level are averaged over about 0.1 eV.", "A label such as Y1 counts that element's sites, in the structure's order.", "The formation energy is relative to hcp Y (ferromagnetic in r²SCAN, unlike the real metal; the moments lower that metal by about 40 meV per Y atom) and graphite.", "Our list of phases has no other structure of this formula, so none was compared."], "values": {"formation_energy_eV_per_atom": -0.362, "energy_above_hull_meV_per_atom": 93, "cohesive_energy_eV_per_atom": 6.67, "band_gap_eV": 0.0, "states_at_fermi_level_per_eV_per_atom": 0.19, "unenhanced_sommerfeld_coefficient_mJ_per_K2_per_mol_of_atoms": 0.44, "density_g_per_cm3": 4.53, "volume_Å3_per_atom": 14.96, "magnetic_order": "none", "dimensions_of_bonding": 3, "is_polar": false, "nearest_neighbours_Å": {"C–C": 1.34, "Y–C": 2.27}, "neighbours": {"Y1": "10 C (8 at 2.57 and 2 at 3.53 Å) and 4 Y at 3.50 Å", "Y2": "5 C (1 at 2.27 and 4 at 2.54 Å) and 4 Y at 3.50 Å [YC₅ square pyramid; 4 more C at 3.13 Å]", "C1": "2 C at 1.34 Å (180° apart)", "C2": "1 C at 1.34 Å and 5 Y (4 at 2.54 and 1 at 3.53 Å)", "C3": "1 C at 1.36 Å and 5 Y (1 at 2.27 and 4 at 2.57 Å)"}, "lowest_mixture_of_other_formulas": [{"formula": "Y4C7", "space_group": "P2_1/c", "share_of_atoms": 0.825, "formation_energy_eV_per_atom": -0.451, "structure_is_from": "the Materials Project"}, {"formula": "Y3C4", "space_group": "P4/mnc", "share_of_atoms": 0.175, "formation_energy_eV_per_atom": -0.475, "structure_is_from": "the Materials Project"}], "energy_above_that_mixture_meV_per_atom": 93}, "structure": {"cell": {"a": 3.505, "c": 9.741}, "sites": [["Y", "1a", 0, 0, 0], ["Y", "2h", 0.5, 0.5, 0.3033], ["C", "1b", 0, 0, 0.5], ["C", "2g", 0, 0, 0.3626], ["C", "2h", 0.5, 0.5, 0.07]], "relaxed_in": "r²SCAN", "before_relaxation": {"source": "a calculated one from the Alexandria database", "space_group": "P4/mmm", "cell": {"a": 3.514, "c": 9.811}, "sites": [["Y", "1a", 0, 0, 0], ["Y", "2h", 0.5, 0.5, 0.3028], ["C", "1b", 0, 0, 0.5], ["C", "2g", 0, 0, 0.3628], ["C", "2h", 0.5, 0.5, 0.0698]]}}, "notes_on_the_results": {"notes": ["Through its 10 C, Y1 shares faces with 4 Y, and edges with 12 Y. Through its 5 C, Y2 shares edges with 8 Y, and corners with 4 Y (Y–C–Y 154°).", "No lower state came from starting with parallel spins."]}, "run_times": {"relaxation_and_ground_state": ["The learned potential PET-MAD, first guess at the structure, which DFT may not use (8 atoms): 12 s on 4 vCPUs (AMD EPYC).", "r²SCAN single point, 5 runs (8 atoms): from 6 s (256 k-points, light settings) to 10 s (726 k-points) on 4 vCPUs (AMD EPYC), summing to 41 s.", "r²SCAN relaxation (8 atoms, 324 k-points, 5 steps): 10 s on 4 vCPUs (AMD EPYC).", "r²SCAN single point with band energies (8 atoms, 384 k-points, bands at 186 k-points): 12 s on 4 vCPUs (AMD EPYC).", "Together these used 5.0 vCPU-minutes."]}}